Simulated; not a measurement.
{"series": "The resistivity of foreign atoms between the sites of Pd", "what_changes": "the foreign element", "about": "These values are gathered from the members' own records, and the series may have further members that aren't given here. A pair of members is compared in the methods that have both. The methods disagree on it if two put it in opposite orders, each by more than any stated margin, and it's otherwise too close to tell if one is within that margin. Signs are counted likewise. A percentage is null where the mean size is within the margin. Agreement between methods doesn't show that they're right.", "quantities": [{"quantity": "the added resistivity in the dilute limit, in µΩ·cm per at.%, as a mean over directions", "methods_and_checks": ["The cold residual resistivity of a lone relaxed defect, by plane-wave PAW DFT, with no spin–orbit coupling. This method passed its lab check on elemental metals. The main method differed from the measured residual resistivities of 67 solutes and vacancies, in 12 elemental metals, by 30% on average, where our limit for passing is 35%. The 6 vacancies were off by a factor of 1.6 on average (5 too high), and the 12 solutes in cobalt by a factor of 1.6 on average (11 too low). The worst was a magnetic solute, too low by a factor of 4.9 in r²SCAN, but within a quarter in three other functionals. The main method differed from 6 less certain values, among them Ru's only two, by a factor of 2.3 on average. We found no measurement for Rh, Ir or a compound."], "members": [{"member": "H"}, {"member": "C"}, {"member": "N"}, {"member": "O"}, {"member": "F"}, {"member": "P"}, {"member": "S"}, {"member": "Cl"}]}]}